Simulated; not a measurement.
{"formula": "Cs3Ca2Cl6", "space_group": "I4/mmm", "property": "refractive index and optical absorption", "method": {"name": "r²SCAN+rVV10 by independent particles, moved to HSE06's gap, without excitons, local fields, phonons or spin–orbit coupling", "program": "dft", "known_error": "We have no test on magnets, and in our tests on 54 other crystals with direct gaps over 1.2 eV, it missed the refractive index measured below the gap by 3% on average."}, "notes": ["In a magnet one shift for all transitions is crude, and those within an ion's own shell, which colour many such crystals, are missing.", "The onsets share the error of HSE06's gap. We have no test on such magnets, and in our tests on 44 magnetic insulators of 3d metals HSE06 missed the measured gap by 0.7 eV on average.", "The remaining notes are on the crystal's structure and ground state.", "r²SCAN+rVV10 can choose the wrong magnetic order, or give one to a crystal that really has none."], "caution": "Some of these results are doubtful; see the notes after them.", "values": {"refractive_index_at_long_wavelengths": 1.77, "electronic_permittivity": 3.15, "refractive_index_at_589_nm": 2.08, "refractive_index_at_589_nm_by_polarisation": {"across c": 2.13, "along c": 1.95}, "birefringence_at_long_wavelengths": 0.067, "birefringence_at_589_nm": 0.283, "abbe_number": null, "onset_of_direct_absorption_at_1_per_μm_eV": 1.61, "onset_above_band_gap_eV": 0.01, "onset_of_direct_absorption_at_10_per_μm_eV": 1.63, "direct_absorption_at_589_nm_per_μm": 4.8, "efficiency_of_an_ideal_solar_cell_0.5_μm_thick_by_direct_absorption_percent": 23.1}, "structure": {"cell": {"a": 5.396, "c": 26.312}, "sites": [["Cs", "2a", 0, 0, 0], ["Cs", "4e", 0, 0, 0.1808], ["Ca", "4e", 0, 0, 0.4129], ["Cl", "4e", 0, 0, 0.3098], ["Cl", "8g", 0, 0.5, 0.0887]], "relaxed_in": "r²SCAN+rVV10", "starting_structure": "a calculated one from the Alexandria database"}, "ground_state": {"method": "r²SCAN+rVV10", "program": "dft", "energy_above_hull_meV_per_atom": 53, "magnetic_order": "antiferromagnetic"}, "notes_on_the_results": {"notes": ["Every transition is moved up by 0.29 eV, which makes the least direct gap 1.61 eV, as in HSE06. That is also its band gap, to within 0.02 eV.", "The figures along and across the crystal's axes are averaged over magnetic domains, but a difference between polarisations, such as a birefringence, is a single domain's, and may come mostly from its magnetic order.", "The transition across r²SCAN+rVV10's least direct gap is weak: its Kane energy 2|p|²/m is 0.30 eV, as a mean over polarisations (0.45 across c and 0.01 along c). No transition at that point up to 3.0 eV higher has a mean Kane energy of 1 eV.", "Some polarisation reaches 1 per μm at 1.61 eV, but from 1.84 to 2.04 eV none does, and only at 2.13 eV do they all. By axis, it is first reached at 1.61 eV across c and 2.09 eV along c. In between, the strongest absorption falls back to 0.00 per μm, at 1.94 eV.", "Light of 589 nm lies above the direct gap, so the index there is the real part of a complex one, which we haven't tested and which can change fast with the wavelength. The mean index doesn't rise from 656 nm to 486, where it is 1.70 and 1.52, so it has no Abbe number.", "The mean indices, the absorption, its onsets and the efficiency are from n and k averaged over the three principal polarisations, whose permittivities are the eigenvalues of the complex tensor. The electronic permittivity is the mean of those eigenvalues in the static limit, and so needn't be the mean index squared. At 589 nm the three polarisations have indices of 1.95, 2.06 and 2.23, and coefficients 4πk/λ of 1.8, 0.38 and 12 per μm. The calculated state has less symmetry than the space group, so the principal polarisations aren't those that the space group singles out, and this spectrum is that of one domain. A figure across c is from ε averaged over that plane. The onsets that are given for single polarisations are for linear ones, which needn't be these. Where the polarisations differ much, a real film or powder can be far from their mean, depending on its grains' size and orientation.", "Sunlight (AM1.5G) offers 25.8 mA/cm² above the band gap of 1.59 eV, of which a film 500 nm thick on a mirror, with no reflection at its front, absorbs 19.5. With only the radiative loss of a perfect absorber with that gap, a film's efficiency would be 23.1%.", "The order of its spins splits polarisations that the given structure makes alike, so the spread of the onsets is unsure, and the birefringence may owe something to that order.", "The remaining notes are on the crystal's structure and ground state.", "Each spin is spread over several atoms or lies between them. The spin density's absolute value adds up to 0.94 μB per formula unit, and the moments within atomic spheres, without their signs, to 0.13. The state that counts as parallel spins has a net moment of 1.00 μB per formula unit."]}, "run_times": {"this_property": ["HSE06 single point with band energies (22 atoms, 10 k-points, bands at 6 k-points, spin-polarised): 44 s on 32 vCPUs (Intel Xeon).", "r²SCAN+rVV10 single point with independent-particle optics (22 atoms, 100 k-points, 150 empty bands, k·p interpolation between the k-points, spin-polarised): 76 min on 16 vCPUs (Intel Xeon).", "r²SCAN+rVV10 single point with independent-particle optics (22 atoms, 100 k-points, 1 k-point for the optics, 57 empty bands, spin-polarised): 14 min on 4 vCPUs (Intel Xeon).", "Together these used 21 vCPU-hours."]}}